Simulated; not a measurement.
{"formula": "Zn2BeO3", "space_group": "Imm2", "property": "point defect", "of": {"defect": "Zn on Be's site"}, "method": {"name": "HSE06 supercell at one k-point, with the atoms held where r²SCAN left them after a search in PBEsol, and corrected for its size", "program": "VASP 6.6.1, with our DFT code for the band gap and the permittivities, and pydefect 0.10.1 for the correction", "known_error": "This sort of defect wasn't checked systematically, but donors' levels deeper than 0.1 eV were 0.3 eV from measured ones on average, and anion vacancies' 0.5 eV."}, "notes": ["Charges from +2 to −2 were calculated, in a supercell of 96 atoms whose images lie 10.6 Å apart. There, at one mean-value k-point, away from Γ, VASP relaxed 16 defect structures with PBEsol, and then, with r²SCAN, the best at each charge that the defect held. A relaxation stops, often at its first step in the second functional, once it is predicted to gain under 4 meV more in the first or 8 meV in the second, and that gain is counted. One that runs out of steps may have up to 50 meV left. The size correction (after Kumagai and Oba) uses a static permittivity of 8.0 to 10.5 by axis.", "VASP then ran HSE06 on one of the defect's structures and on the perfect cell, with the atoms held. Those are the states that were stable in r²SCAN or might become so, and the hybrid hasn't tested any other charge. The valence-band top is the perfect cell's highest level, moved by r²SCAN's step from its k-point to the true top, and the gap of 3.6 eV is HSE06's by our DFT code.", "An electron that might trap itself beside it wasn't sought. Only the nearest neighbours are listed, so longer bonds may be left out.", "The remaining notes are on the crystal's structure and ground state.", "The gap of an oxide of Zn, Cd, In or tetravalent Sn in r²SCAN is often half the real one."], "caution": "Some of these results are doubtful; see the notes after them.", "structure": {"cell": {"a": 2.985, "b": 9.104, "c": 4.371}, "sites": [["Zn", "4d", 0, 0.3382, 0], ["Be", "2a", 0, 0, 0.0028], ["O", "2b", 0, 0.5, 0.298], ["O", "4d", 0, 0.1483, 0.2114]], "relaxed_in": "r²SCAN", "starting_structure": "a calculated one from the Alexandria database"}, "values": {"host_band_gap_eV": 3.57, "stable_charges": [0], "transition_levels": []}, "ground_state": {"method": "r²SCAN", "program": "our DFT code", "energy_above_hull_meV_per_atom": 64, "magnetic_order": "none"}, "notes_on_the_results": {"notes": ["The defect is neutral at every Fermi level, with no level found in the gap. No positive state was found to be stable in the gap. No negative state was found to be stable in the gap.", "Counting from the valence-band top, the study from r²SCAN's energies, in the same gap, has no level in the gap.", "At a charge of 0, it has 4 O at 1.92 to 1.98 Å, where Be had 4 O at 1.63 to 1.74 Å.", "HSE06 often makes so wide a gap too narrow, by a few tenths of an eV or, in the widest, by over 2 eV, so levels may lie further from one edge or both than is given, and one just inside the true gap may be missed."]}, "run_times": {"this_property": ["Our DFT code, r²SCAN single point (6 atoms, 144 k-points): 5 s on 4 vCPUs (Intel Xeon 6975P-C).", "Our DFT code, HSE06 single point (6 atoms, 144 k-points): 10 s on 16 vCPUs (AMD EPYC).", "Our DFT code, r²SCAN single point with band energies (6 atoms, 384 k-points, bands at 4 k-points): 4 s on 4 vCPUs (AMD EPYC).", "Our DFT code, r²SCAN DFPT Γ-point phonons, permittivity and Born charges with their ground state (6 atoms, 243 k-points, further k-points of its own for the field's response): 36 s on 4 vCPUs (Intel Xeon 6975P-C).", "pydefect, finite-size charge corrections, 19 runs: 2 to 3 s each on 4 vCPUs (AMD EPYC), summing to 52 s.", "Its runs, timed or not, include those on the perfect crystal, and the semilocal search for the defect's structures."]}}